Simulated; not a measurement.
{"formula": "FeRhSe2", "space_group": "P-4m2", "property": "plasma frequency and Fermi velocity", "method": {"name": "r²SCAN+rVV10", "program": "The DFT code and BoltzTraP2 26.3.1", "known_error": "In our tests on 28 metals, its plasma frequencies missed the measured ones by 13% in the median and were mostly too high, most of all in the magnets Fe and FeSn, at 1.7 and 2.6 times the measured."}, "notes": ["BoltzTraP2 interpolated the bands from 531 irreducible k-points. The sums over the Fermi surface are at 300 K, without spin–orbit coupling, averaged over magnetic domains. The plasma frequency is Drude's, unscreened. All electrons are taken to have one mean free path λ, which isn't calculated. Correlations that make electrons heavier are left out.", "These are the figures of the magnetic order that is given, and can change much with that order.", "The remaining notes are on the crystal's structure and ground state.", "Without a U, r²SCAN+rVV10 can turn an insulating sulfide or selenide with moments into a metal, as r²SCAN did GaV₄S₈ in our tests, though most such metals had no gap in HSE06 either.", "r²SCAN+rVV10 can give a metal moments that are too large, or that the real one lacks, and can choose the wrong order."], "caution": "The crystal's structure or ground state is in some doubt; see the notes after the results.", "structure": {"cell": {"a": 3.754, "c": 5.677}, "sites": [["Fe", "1a", 0, 0, 0], ["Rh", "1b", 0.5, 0.5, 0], ["Se", "2g", 0, 0.5, 0.2775]], "relaxed_in": "r²SCAN+rVV10", "starting_structure": "a calculated one from the Alexandria database"}, "values": {"plasma_frequency_eV": 2.21, "rms_fermi_velocity_1e5_m_per_s": 3.19, "resistivity_times_mean_free_path_1e-16_ohm_m2": 33.8, "lowest_plasma_frequency_eV": 0.67, "highest_plasma_frequency_eV": 2.67, "resistivity_times_mean_free_path_along_best_axis_1e-16_ohm_m2": 23.7, "resistivity_times_mean_free_path_along_worst_axis_1e-16_ohm_m2": 230}, "ground_state": {"method": "r²SCAN+rVV10", "program": "dft", "energy_above_hull_meV_per_atom": 142, "magnetic_order": "antiferromagnetic"}, "notes_on_the_results": {"notes": ["The plasma frequency is 2.67 eV in the ab plane and 0.67 along c, with a root mean square of 2.21. On their own k-mesh, these sums have 0.37 states per eV and atom at the Fermi level.", "The resistivity times λ is 23.7 × 10⁻¹⁶ Ω m² in the ab plane and 230 along c, with a harmonic mean of 33.8.", "The remaining notes are on the crystal's structure and ground state.", "In its magnetic order, a distortion strains the crystal by up to 0.3% and shifts atoms by up to 0.05 Å, which is averaged out in the structure that is given."]}, "run_times": {"this_property": ["r²SCAN+rVV10 single point with band energies, 5 runs (8 atoms, 600 k-points, spin-polarised): from 22 s (bands at 80 k-points) to 82 s (bands at 531 k-points) on 16 vCPUs, summing to 3.4 min.", "BoltzTraP2, band interpolation and Boltzmann transport, 3 runs (8 atoms, 10 bands): from 4 s (80 irreducible k-points) to 5 s (531 irreducible k-points) on 4 vCPUs (AMD EPYC), summing to 14 s.", "Together these used 55 vCPU-minutes."]}}